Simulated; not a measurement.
{"material": "amorphous Zr oxynitride with 50% N", "nominal_atomic_percent": {"N": 30.77, "O": 30.77, "Zr": 38.46}, "how_its_cells_were_made": "The learned potential PET-MAD-S 1.6 cooled 6 melts of about 104 atoms (starting temperature 3600 to 4400 K) at 87 to 870 K/ps, with its pressure corrected to DFT's, to 45% of their starting temperature, and then to 300 K in a few ps. VASP, in r²SCAN+rVV10 without spin, then relaxed each glass's atoms and volume at 0 K. Springs kept the hot anions from pairing. So fast a quench leaves more disorder than a real glass has, and the composition may really crystallise or unmix.", "cell": "Number 5 of 6. One cell's values scatter about the glass's.", "atoms_in_the_cell": {"N": 32, "O": 32, "Zr": 40}, "structure": {"method": "A learned potential's quench, last relaxed in r²SCAN+rVV10 by our DFT code.", "cubic_cell_side_angstrom": 11.056, "positions_angstrom": {"N": [[1.63, 6.67, 9.38], [5.36, 1.53, 8.48], [2.94, 10.48, 7.69], [1.97, 9.41, 10.28], [3.75, 3.32, 3.36], [0.87, 2.91, 3.01], [7.6, 10.46, 9.67], [8.53, 2.18, 7.95], [10.35, 6.89, 0.02], [3.89, 4.0, 0.43], [0.29, 0.67, 8.01], [4.18, 0.9, 4.9], [7.03, 5.83, 3.35], [9.29, 4.74, 9.67], [8.69, 9.66, 7.16], [5.42, 3.92, 5.86], [2.43, 2.38, 8.61], [7.46, 7.93, 1.06], [9.75, 8.65, 2.21], [9.24, 0.47, 4.71], [3.7, 4.91, 8.69], [5.8, 9.76, 6.65], [4.51, 7.2, 9.74], [8.0, 3.57, 4.68], [2.03, 5.71, 3.49], [6.57, 0.49, 3.6], [3.59, 9.04, 4.25], [7.41, 4.82, 0.7], [7.02, 7.27, 9.44], [10.05, 5.72, 3.14], [4.55, 6.55, 1.38], [2.08, 4.18, 6.01]], "O": [[9.27, 0.2, 1.79], [8.78, 6.42, 5.91], [0.47, 4.46, 8.29], [0.26, 9.3, 5.13], [9.83, 7.08, 8.31], [6.62, 1.97, 0.13], [0.55, 8.81, 7.65], [0.85, 0.17, 2.76], [7.54, 4.81, 7.42], [1.08, 0.68, 0.27], [10.08, 9.8, 10.23], [6.59, 10.56, 1.06], [8.84, 8.83, 4.63], [0.31, 6.28, 6.19], [6.01, 6.84, 6.73], [10.43, 3.61, 6.07], [6.19, 3.94, 9.34], [1.39, 1.24, 5.59], [6.44, 3.02, 2.57], [4.14, 9.2, 1.54], [3.37, 0.48, 2.32], [1.57, 5.81, 0.87], [1.6, 8.45, 2.15], [0.65, 3.46, 0.39], [3.25, 7.46, 7.03], [6.36, 8.85, 4.02], [5.04, 9.58, 9.63], [8.98, 2.79, 1.57], [9.56, 1.63, 10.47], [3.75, 0.92, 10.55], [6.81, 1.36, 6.04], [4.55, 6.5, 4.45]], "Zr": [[2.08, 5.8, 7.56], [1.95, 0.57, 9.45], [9.58, 5.21, 7.53], [0.22, 5.07, 10.28], [0.16, 8.25, 9.58], [9.33, 0.43, 8.82], [5.75, 0.35, 10.27], [5.55, 4.66, 1.59], [8.32, 6.38, 10.71], [7.52, 10.32, 5.27], [8.61, 9.68, 0.57], [6.61, 2.88, 7.52], [8.18, 3.19, 10.43], [5.72, 2.32, 4.39], [2.19, 10.21, 1.24], [1.16, 10.48, 6.6], [7.44, 1.25, 1.94], [4.6, 0.36, 6.87], [5.7, 5.87, 8.5], [5.51, 8.14, 0.26], [3.65, 4.69, 4.84], [3.26, 5.9, 10.61], [9.95, 8.13, 6.36], [4.12, 2.99, 9.62], [8.45, 4.42, 2.81], [1.08, 2.67, 7.15], [0.04, 7.07, 1.95], [3.33, 7.45, 2.9], [7.07, 9.06, 8.3], [8.96, 2.15, 5.75], [3.25, 8.67, 8.86], [4.83, 10.39, 3.25], [10.88, 1.81, 1.39], [2.38, 1.54, 3.81], [0.42, 4.96, 4.64], [2.18, 4.12, 1.97], [6.94, 5.4, 5.42], [7.89, 7.69, 3.09], [10.31, 10.17, 3.57], [4.7, 8.17, 5.69]]}}, "density": {"method": "The volume that VASP's r²SCAN+rVV10 gave after the learned potential's quench.", "known_error": "It was 4% from the measured density (root mean square) in 45 oxide glasses and dense films.", "g_per_cm3": 5.66}, "thermal_conductivity": {"method": "Calculated by the harmonic theory of Allen and Feldman, in r²SCAN+rVV10 without spin, by our plane-wave PAW DFT code. That relaxed the cell's atoms again at its volume, to 0.003 eV/Å, and found its force constants by perturbation theory, at 500 eV and Γ. They were interpolated to 4×4×4 wavevectors, with the long-ranged forces of the Born charges. A mode's diffusivity sums its couplings to the others by the heat flux, and we gave that sum's delta function a Gaussian's standard deviation of 1.1 meV, which is four spacings of the lower half of the modes. The modes have Bose–Einstein statistics, and the structure is frozen at every temperature. Anharmonicity, the long free paths of sound waves, any electrons' heat and a film's interfaces are left out.", "known_error": "It usually reads low, and it failed its check on films. For about 55 bulk oxide glasses at room temperature, it gave a median 0.8 of the measured value, and 0.65 to 1.1 for eight in ten. About a quarter of those were measured as diffusivities, which we multiplied by our own heat capacities. For 19 oxide and nitride films the median was 0.8 too, but that range was 0.5 to 1.6, and it predicted the changes between one laboratory's films no better than assuming none. In–Zn and In–Ga–Zn oxides read 0.45 to 0.75, and no oxide of Hf or Zr could be checked. Other temperatures are nearly unchecked, and the cold values can be much lower still, as Si₃N₄'s was at 100 K.", "cautions": ["Some of these results are doubtful; see the notes after them."], "at_300_k_w_per_m_k": 1.03, "along_x_y_and_z_at_300_k_w_per_m_k": [0.989, 1.11, 0.999], "by_temperature_w_per_m_k": {"100 K": 0.505, "150 K": 0.714, "200 K": 0.86, "250 K": 0.961, "300 K": 1.03, "400 K": 1.12, "500 K": 1.16, "600 K": 1.19}, "notes_on_the_results": {"cautions": ["In this cell, the Bragg reflections are near or over our limit for a glass, so there may be some crystalline order."]}}, "dielectric_response": {"method": "Perturbation theory in r²SCAN+rVV10 by our DFT code, on a shifted 2×2×2 mesh, with the ions' part from the harmonic modes at Γ. One soft mode can dominate that part in a cell.", "known_error": "These weren't themselves checked against measurements. In 356 oxide cells both constants were a median 2% above those of a method in VASP, whose static constant erred by about 25% against measured oxides. That one was 1.6 to 1.8 times too high for five of nine films with much La or Zr, and only 0.4 to 0.6 of the four highest measured constants, those of Nb₂O₅, SrTa₂O₆, LaLuO₃ and a bismuth borate.", "electronic_dielectric_constant": 6.58, "static_dielectric_constant": 29.9, "mean_born_charges_e": {"N": -3.5, "O": -2.86, "Zr": 5.08}}, "notes_on_the_results": {"remarks": ["5 of the 6 melts showed Bragg peaks at first, and ended amorphous only when cooled again, faster."]}, "run_times": ["r²SCAN+rVV10 relaxation, perturbation theory with a field and Allen–Feldman sums in our DFT code (104 atoms): 586 s on 16 vCPUs (AMD EPYC)."]}